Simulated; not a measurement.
{"formula": "CaB5O7F3", "space_group": "Cmc2_1", "property": "phonon spectrum", "method": {"name": "harmonic phonons by finite displacements in r²SCAN", "program": "The DFT code for the forces and phonopy 4.13 for the interpolation, with our own scripts for the force constants and sums", "known_error": "In our tests of r²SCAN on insulators without moments, the highest optical frequency at Γ, without any longitudinal shift, was typically 1.3% from the measured one (91 crystals) and the entropy at 298 K 1.2% (62), with nine in ten within about 6 and 4%, but one soft polar mode was 30% too low."}, "notes": ["The force constants are from frozen waves at 6 distinct wavevectors, on a superlattice that is at least 12 Å across.", "The LO–TO splitting is from Born charges and ε∞ found by perturbation theory with r²SCAN.", "The optical frequencies at Γ are without the shift of the longitudinal modes.", "The sums over the modes are given whether or not the crystal survives to each temperature, and leave out anharmonicity and thermal expansion.", "An instability between the calculated wavevectors could be missed, as could a weak one to a uniform strain.", "The Debye temperature is that of a Debye spectrum with the same mean frequency, and can lie far from the usual one, which rests on the sound waves.", "The dispersion's lines are in the reciprocal axes of the conventional cell, and run from Γ up to the wave that doubles the primitive cell. A point with * is interpolated, which is least sure for the lowest branches, and can make a real mode imaginary. At ζ = 0 the longitudinal modes have their shift for that direction. Only the lowest and the highest modes are listed, and … stands for the rest.", "Wavevectors q are in the reciprocal axes of the conventional cell.", "The remaining notes are on the crystal's structure and ground state.", "The gap in r²SCAN is typically 20 to 30% too narrow, by our tests."], "caution": "Some of these results are doubtful; see the notes after them.", "structure": {"cell": {"a": 9.895, "b": 8.38, "c": 7.947}, "sites": [["Ca", "4a", 0, 0.2393, 0], ["B", "4a", 0, 0.1726, 0.3772], ["B", "8b", 0.1338, 0.3618, 0.5769], ["B", "8b", 0.2362, 0.2328, 0.3245], ["O", "4a", 0, 0.3119, 0.4978], ["O", "8b", 0.1158, 0.1748, 0.2691], ["O", "8b", 0.1441, 0.2936, 0.7436], ["O", "8b", 0.2449, 0.3172, 0.4703], ["F", "4a", 0, 0.0317, 0.4782], ["F", "8b", 0.1304, 0.4685, 0.0884]], "relaxed_in": "r²SCAN", "starting_structure": "a calculated one from the Open Quantum Materials Database"}, "values": {"has_imaginary_modes": null, "highest_frequency_cm-1": 1514, "optical_frequencies_at_gamma_cm-1": [14, 106, 106, 118, 127, 128, 133, 143, 150, 158, 183, 190, 190, 191, 194, 210, 214, 223, 234, 241, 241, 281, 287, 294, 308, 317, 325, 325, 329, 341, 344, 391, 403, 415, 425, 440, 455, 473, 493, 501, 519, 527, 536, 557, 565, 569, 589, 596, 601, 616, 644, 667, 671, 673, 683, 699, 703, 733, 738, 803, 806, 811, 820, 823, 838, 850, 859, 884, 952, 955, 966, 988, 1004, 1016, 1016, 1025, 1064, 1071, 1075, 1095, 1097, 1194, 1223, 1228, 1236, 1353, 1362, 1389, 1397, 1425, 1447, 1457, 1467], "highest_longitudinal_frequency_at_gamma_cm-1": 1500, "frequencies_at_zone_boundary_cm-1": {"q = (0, 0, 1/2)": [49, 49, 60, 60, 119, 119, 125, 125, 137, 137, 154, 154, 157, 157, 188, 188, 198, 198, 210, 210, 225, 225, 249, 249, 267, 267, 293, 293, 324, 324, 333, 333, 338, 338, 401, 401, 407, 407, 463, 463, 498, 498, 514, 514, 522, 522, 548, 548, 597, 597, 603, 603, 634, 634, 664, 664, 670, 670, 708, 708, 718, 718, 804, 804, 825, 825, 830, 830, 859, 859, 930, 930, 955, 955, 990, 990, 1015, 1015, 1059, 1059, 1088, 1088, 1131, 1131, 1220, 1220, 1224, 1224, 1383, 1383, 1403, 1403, 1443, 1443, 1469, 1469], "q = (1, 0, 0)": [65, 71, 78, 85, 104, 105, 116, 119, 121, 122, 150, 154, 157, 171, 182, 185, 188, 190, 192, 216, 228, 236, 241, 246, 280, 285, 292, 309, 323, 324, 329, 333, 334, 340, 390, 396, 418, 423, 441, 457, 474, 497, 504, 518, 534, 540, 559, 561, 568, 590, 593, 602, 615, 642, 659, 675, 676, 680, 697, 716, 733, 733, 805, 806, 815, 820, 840, 852, 869, 871, 889, 936, 959, 970, 984, 995, 1012, 1025, 1032, 1067, 1083, 1090, 1095, 1097, 1217, 1219, 1241, 1245, 1353, 1369, 1383, 1393, 1427, 1456, 1458, 1514], "q = (1/2, 1/2, 0)": [71, 74, 97, 98, 104, 104, 113, 132, 136, 141, 151, 153, 166, 170, 173, 184, 186, 191, 197, 205, 212, 218, 255, 256, 278, 279, 292, 298, 321, 325, 327, 332, 344, 350, 399, 400, 407, 410, 460, 460, 479, 486, 516, 516, 534, 537, 553, 553, 576, 578, 608, 610, 620, 622, 668, 671, 680, 681, 690, 697, 751, 751, 804, 809, 810, 823, 828, 840, 859, 861, 928, 940, 955, 959, 983, 1000, 1018, 1023, 1037, 1048, 1076, 1090, 1114, 1119, 1194, 1197, 1256, 1257, 1357, 1358, 1406, 1407, 1444, 1447, 1465, 1475], "q = (1/2, 1/2, 1/2)": [85, 85, 91, 91, 99, 99, 117, 117, 136, 136, 157, 157, 168, 168, 182, 182, 188, 188, 209, 209, 228, 228, 254, 254, 267, 267, 283, 283, 327, 327, 333, 333, 343, 343, 396, 396, 418, 418, 454, 454, 493, 493, 506, 506, 538, 538, 550, 550, 585, 585, 611, 611, 626, 626, 668, 668, 677, 677, 704, 704, 716, 716, 808, 808, 825, 825, 834, 834, 866, 866, 931, 931, 958, 958, 995, 995, 1001, 1001, 1057, 1057, 1086, 1086, 1109, 1109, 1199, 1199, 1251, 1251, 1385, 1385, 1406, 1406, 1438, 1438, 1464, 1464], "q = (1, 0, 1/2)": [88, 88, 90, 90, 106, 106, 116, 116, 142, 142, 146, 146, 165, 165, 187, 187, 197, 197, 202, 202, 231, 231, 247, 247, 259, 259, 285, 285, 325, 325, 332, 332, 335, 335, 400, 400, 408, 408, 463, 463, 502, 502, 512, 512, 527, 527, 550, 550, 598, 598, 599, 599, 631, 631, 661, 661, 682, 682, 702, 702, 712, 712, 807, 807, 831, 831, 832, 832, 872, 872, 924, 924, 980, 980, 985, 985, 994, 994, 1050, 1050, 1084, 1084, 1107, 1107, 1218, 1218, 1237, 1237, 1381, 1381, 1406, 1406, 1418, 1418, 1485, 1485]}, "dispersion_cm-1": {"(ζ, 0, 0)": {"ζ = 0": [0, 0, 0, 14, 106, 109, 118, 127, 128, 133, 143, 150, 158, 183, 189, 191, 194, "…", 1421, 1447, 1457, 1467, 1500], "ζ = 1/2*": [50, 53, 83, 97, 106, 111, 119, 123, 141, 146, 157, 157, 158, 165, 172, "…", 1407, 1437, 1451, 1458, 1509], "ζ = 1": [65, 71, 78, 85, 104, 105, 116, 119, 121, 122, 150, 155, 157, 171, 182, "…", 1393, 1427, 1456, 1458, 1514]}, "(0, ζ, 0)": {"ζ = 0": [0, 0, 0, 14, 106, 106, 118, 127, 128, 133, 143, 150, 158, 183, 190, 191, 192, "…", 1397, 1425, 1447, 1460, 1489], "ζ = 1/2*": [36, 52, 66, 85, 100, 106, 110, 120, 135, 138, 148, 156, 160, 170, 184, "…", 1396, 1427, 1450, 1473, 1488], "ζ = 1": [65, 71, 78, 85, 104, 105, 116, 119, 121, 122, 150, 155, 157, 171, 182, "…", 1393, 1427, 1456, 1458, 1514]}, "(0, 0, ζ)": {"ζ = 0": [0, 0, 0, 14, 106, 106, 118, 127, 128, 133, 143, 150, 158, 183, 189, 190, 194, "…", 1425, 1431, 1457, 1467, 1468], "ζ = 1/4*": [29, 34, 46, 58, 95, 117, 127, 129, 129, 139, 146, 147, 156, 178, 179, "…", 1418, 1434, 1452, 1468, 1468], "ζ = 1/2": [49, 49, 60, 60, 119, 119, 125, 125, 137, 137, 154, 154, 157, 157, 188, 188, 198, 198, 210, 210, 225, 225, 249, 249, 267, 267, 293, 293, 324, 324, "…", 1224, 1224, 1383, 1383, 1403, 1403, 1443, 1443, 1469, 1469]}}, "density_of_states": {"bin_width_cm-1": 100, "percent_of_modes": [4, 15, 10, 8, 7, 9, 9, 3, 8, 6, 7, 3, 4, 3, 5, 0]}, "mean_frequency_cm-1": 625, "mean_frequency_by_element_cm-1": {"Ca": 197, "B": 902, "O": 605, "F": 353}, "debye_temperature_of_the_mean_frequency_K": 1199, "widest_gap_cm-1": 79, "branch_groups": [{"branches": 28, "range_cm-1": [0, 309], "kinetic_energy_percent": {"O": 37, "F": 33, "Ca": 21}}, {"branches": 6, "range_cm-1": [317, 350], "kinetic_energy_percent": {"O": 51, "F": 38}}, {"branches": 4, "range_cm-1": [390, 425], "kinetic_energy_percent": {"O": 63, "F": 19, "B": 17}}, {"branches": 16, "range_cm-1": [440, 645], "kinetic_energy_percent": {"O": 55, "F": 24, "B": 20}}, {"branches": 8, "range_cm-1": [659, 751], "kinetic_energy_percent": {"B": 48, "O": 45}}, {"branches": 8, "range_cm-1": [801, 873], "kinetic_energy_percent": {"O": 57, "B": 34}}, {"branches": 14, "range_cm-1": [884, 1159], "kinetic_energy_percent": {"B": 61, "O": 35}}, {"branches": 4, "range_cm-1": [1188, 1273], "kinetic_energy_percent": {"B": 51, "O": 49}}, {"branches": 8, "range_cm-1": [1352, 1514], "kinetic_energy_percent": {"B": 72, "O": 28}}], "zero_point_energy_meV_per_atom": 116.2, "vibrational_free_energy_meV_per_atom": {"50 K": 116, "100 K": 115, "200 K": 109, "298 K": 99, "600 K": 39, "1000 K": -87}, "vibrational_entropy_J_per_K_mol_atoms": {"50 K": 0.8, "100 K": 3.1, "200 K": 8.1, "298 K": 12.8, "600 K": 24.7, "1000 K": 35.7}, "isochoric_heat_capacity_J_per_K_mol_atoms": {"50 K": 1.9, "100 K": 5.0, "200 K": 9.9, "298 K": 13.6, "600 K": 20.0, "1000 K": 22.8}, "isochoric_specific_heat_at_298_K_J_per_g_K": 0.828, "mean_on_site_force_constant_N_per_m": {"Ca": 107, "B": 610, "O": 473, "F": 204}, "rms_displacement_along_one_axis_at_298_K_Å": null, "rms_displacement_along_one_axis_at_0_K_Å": null, "rms_displacement_by_axis_at_298_K_Å": null}, "ground_state": {"method": "r²SCAN", "program": "dft", "energy_above_hull_meV_per_atom": 0, "magnetic_order": "none"}, "notes_on_the_results": {"notes": ["The mode of 14 cm⁻¹ at Γ is within the calculation's noise of zero, and so might be imaginary.", "The zone's boundary is listed only where a wave doubles the cell. The softest mode there has 38% of its kinetic energy on O, 32% on F, 16% on B and 15% on Ca. F moves furthest.", "A mode at Γ or on the zone's boundary is too soft, beside the calculation's noise, to be sure of its frequency or that it's real, so the displacements are unsettled and may be far off, and the sums at 50 to 200 K are less sure than the rest."]}, "run_times": {"this_property": ["r²SCAN single point (32 atoms, 32 k-points): 21 s on 4 vCPUs (AMD EPYC).", "r²SCAN single point, 229 runs: from 5 s (32 atoms, 32 k-points) to 22 s (64 atoms, 16 k-points) on 16 vCPUs (AMD EPYC), summing to 51 min.", "r²SCAN DFPT permittivity and Born charges with their ground state (32 atoms, 32 k-points, further k-points of its own for the field's response): 18 s on 16 vCPUs (AMD EPYC).", "phonopy, phonon spectrum and thermal properties from given force constants (32 atoms): 7 s on 4 vCPUs (AMD EPYC).", "phonopy, phonon density of states from given force constants (32 atoms): 5 s on 4 vCPUs (AMD EPYC).", "phonopy, phonon dispersion from given force constants (32 atoms): 1 s on 4 vCPUs (AMD EPYC).", "Together these used 14 vCPU-hours."]}}